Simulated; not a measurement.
{"material": "amorphous SiO₂/largely crystalline HfO₂ with an oxide layer of 75% Ac and 25% Eu", "family": "dipole layers between amorphous silica and largely crystalline hafnia", "design": {"dopant": "Eu", "codopant": "Ac", "share": 75}, "added_cations_1e14_per_cm2": {"Ac": 5.44, "Eu": 1.81}, "method": "Learned potentials made this structure. NEP89 quenched the two films, and PET-MAD relaxed them, and then, with every mass set to 25 u, melted the middle of the stack at 5000 K, held it at 3200 K for 4.5 ps, cooled it to 1400 K in 9 ps and then to 100 K, and relaxed it. r²SCAN in VASP at 420 eV (PAW, Γ point, dipole correction) then relaxed it for up to 12 steps, towards 0.12 eV/Å. Atoms tagged 0 stayed where the potentials put them, and those tagged 2 moved as one body. A threshold shift is the vacuum step of a blank, which is the same stack with a layer of HfO₂, less this stack's. The learned potential is poor for open 4f shells, so it melted Y in place of Eu, and only the DFT relaxation tells the two apart. There Eu is trivalent, with its 4f electrons held in the core, so their levels are left out of the gap. Our DFT code has no PAW file of Eu, Gd or Yb with 4f in the core, so VASP calculated these cells. The undoped ones are our DFT code's.", "check_against_measurements": "This method missed its check: for six elements, differences between mean shifts were 0.32 V off, where 0.25 was allowed and predicting no change gives 0.44. That supports a large change's direction, and not its size. The other quantities are unchecked. No measured shift was compared for Ac. No measured shift was compared for Eu.", "limits": "There is no silicon channel, gate metal or fixed charge, and the layer was put at the interface by hand. The potentials have no explicit long-range electrostatics. PET-MAD's energies favour large dipoles more than r²SCAN's do, so it probably exaggerates differences between layers. The slab's free faces can set its gap. The melt's height is fixed by an assumed volume for each oxide, which the added thickness mostly repeats.", "note": "This is one small glass. Its step scatters from glass to glass by 0.6 to 1.2 V, depending on the layer, so only the mean of many is a prediction. A state's shares are of its weight inside VASP's PAW spheres, and another division would give other shares.", "zero_of_the_shifts": "The blank only adds HfO₂ to HfO₂, which should shift nothing, yet its vacuum step lies 0.26 ± 0.05 V from that of the stack with no layer, for an unknown cause. So the zero of these shifts is unsure by about that much, and those from the blank were mostly more negative than the measured ones.", "threshold_shift_of_all_cells_V": {"mean": -0.591, "standard_error": 0.068, "cells": 127, "mean_from_the_stack_with_no_layer": -0.326}, "r2SCAN": {"vacuum_step_hafnia_less_silica_eV": -0.812, "slab_gap_eV": 3.972, "highest_filled_state_shares": {"O": 0.97, "Si": 0.01, "Hf": 0.0, "Ac": 0.03, "Eu": 0.0}, "lowest_empty_state_shares": {"O": 0.2, "Si": 0.0, "Hf": 0.67, "Ac": 0.13, "Eu": 0.0}, "threshold_shift_V": -0.649, "largest_force_left_eV_per_angstrom": 0.525, "dopants": {"Ac": {"effective_coordination_number": 5.54, "oxygen_bond_angstrom": 2.531, "share_of_its_oxygens_on_Si": 0.59, "share_of_its_oxygens_on_Hf": 0.56}, "Eu": {"effective_coordination_number": 5.27, "oxygen_bond_angstrom": 2.31, "share_of_its_oxygens_on_Si": 0.36, "share_of_its_oxygens_on_Hf": 0.73}}, "Si_O_Si_bridges": 38, "oxygens_on_one_Si": 20, "O_O_bonds": 0}, "structure_from_the_learned_potentials": {"cell_angstrom": [10.5, 10.5, 30.0], "elements": "O Si O O O O O O O O O O O Si Si Si O O Si Si O O O O Si Si O Si Si O Si O Si O O O O Si O Si Si O O O Si O O O O O Si O O O O O O O Si O Si O Si O O Si Si Si Si O O O Hf O O Hf Hf O O O O O O O O O O O O Hf O O O Hf O Hf O O O O O O Hf O Hf O O Hf Hf Hf O O Hf O O O Hf Hf O O O O Hf O Hf Hf O Hf O Hf O Hf O O Hf Hf O O O Hf O O O Hf O Ac Eu Eu Ac O Ac O O O O O O O Ac O Ac O Ac O", "tags": "01100111000100001100110111110001100100111000001010010110000111100011001111121122222111212221111211212221112211212222112211212122112221122211121211111111111111111111", "positions_angstrom": [[9.02, 7.674, 6.307], [7.066, 0.194, 14.914], [0.558, 7.556, 10.698], [6.569, 7.898, 8.917], [5.704, 0.952, 7.959], [8.315, 9.838, 15.393], [4.677, 6.237, 13.048], [9.238, 5.374, 12.318], [7.184, 9.766, 6.369], [5.627, 4.313, 5.741], [6.888, 3.154, 7.626], [8.702, 2.777, 12.133], [9.786, 10.264, 6.267], [10.114, 6.482, 6.645], [3.222, 9.884, 6.587], [6.782, 3.162, 5.998], [0.699, 3.342, 12.338], [10.205, 10.128, 11.251], [4.653, 4.762, 7.007], [9.652, 3.538, 6.282], [5.625, 6.227, 10.624], [9.789, 4.04, 10.177], [3.261, 10.345, 8.139], [5.711, 2.521, 10.05], [0.864, 6.146, 15.941], [2.015, 7.804, 10.033], [2.08, 9.418, 9.984], [9.979, 8.52, 11.486], [9.175, 4.836, 8.904], [6.327, 1.685, 5.507], [5.993, 0.391, 6.435], [7.315, 10.348, 10.182], [4.62, 7.038, 11.66], [0.166, 2.249, 6.14], [3.303, 5.57, 6.582], [9.884, 8.206, 13.043], [5.41, 5.811, 7.973], [2.508, 6.942, 6.999], [5.145, 8.57, 11.909], [5.072, 2.271, 11.542], [7.672, 8.887, 9.647], [2.224, 7.022, 8.592], [3.272, 8.268, 6.507], [9.987, 6.098, 8.237], [8.67, 9.215, 6.798], [1.891, 0.118, 5.966], [8.509, 8.082, 10.792], [4.352, 3.371, 7.843], [3.523, 9.745, 13.815], [10.084, 5.055, 5.835], [0.534, 0.724, 6.669], [7.709, 4.106, 14.378], [1.067, 7.062, 6.288], [10.379, 5.452, 14.896], [3.785, 3.135, 11.955], [8.748, 9.251, 8.419], [8.274, 3.358, 5.426], [9.363, 3.619, 7.865], [5.638, 2.512, 8.432], [0.311, 5.587, 17.396], [4.855, 9.824, 12.909], [3.882, 2.279, 14.58], [7.608, 2.886, 13.349], [4.597, 10.316, 5.867], [0.81, 0.624, 8.299], [6.348, 6.304, 9.173], [9.859, 4.025, 11.841], [1.293, 1.27, 16.612], [2.168, 0.381, 9.189], [7.698, 5.417, 9.168], [6.186, 9.846, 13.86], [2.262, 1.493, 10.29], [9.536, 8.878, 16.678], [0.726, 7.78, 15.968], [7.014, 8.885, 20.886], [1.994, 0.747, 24.142], [2.36, 2.345, 19.714], [6.187, 2.574, 17.805], [3.742, 7.146, 24.573], [3.742, 9.953, 24.514], [7.241, 9.955, 24.522], [7.244, 1.896, 24.572], [3.743, 4.703, 24.519], [2.208, 8.412, 18.76], [7.166, 3.758, 20.852], [8.804, 1.564, 17.514], [8.983, 4.75, 22.566], [4.719, 7.132, 17.037], [8.992, 7.471, 22.758], [8.992, 0.749, 24.144], [5.491, 9.998, 22.56], [0.624, 10.293, 16.671], [10.052, 8.221, 18.534], [5.28, 10.028, 20.434], [3.467, 0.666, 20.218], [1.993, 5.998, 24.146], [5.353, 5.245, 19.0], [9.072, 3.845, 18.893], [8.982, 9.999, 22.56], [0.958, 2.336, 17.876], [7.241, 4.706, 24.527], [5.492, 4.75, 22.565], [5.494, 0.748, 24.145], [5.555, 9.562, 18.527], [5.635, 3.254, 19.637], [4.839, 4.194, 16.014], [3.743, 1.894, 24.572], [0.244, 3.334, 23.046], [7.104, 0.698, 18.179], [0.872, 6.753, 18.941], [1.99, 4.745, 22.563], [0.085, 5.917, 20.47], [3.745, 8.584, 23.043], [1.994, 2.219, 22.754], [5.493, 7.471, 22.76], [1.99, 9.994, 22.559], [2.006, 9.631, 20.34], [8.761, 5.117, 20.387], [0.241, 9.953, 24.511], [0.244, 7.146, 24.572], [0.262, 8.717, 20.934], [8.013, 9.326, 18.083], [0.244, 8.583, 23.042], [3.808, 8.588, 20.943], [7.243, 3.339, 23.049], [8.883, 9.018, 20.09], [7.244, 7.147, 24.574], [3.744, 3.335, 23.046], [8.672, 0.502, 19.868], [4.534, 2.196, 16.463], [0.245, 1.894, 24.571], [8.992, 6.0, 24.149], [5.495, 2.221, 22.76], [7.958, 6.751, 19.671], [9.879, 1.985, 19.296], [5.494, 5.999, 24.15], [8.993, 2.223, 22.758], [0.242, 4.704, 24.517], [7.675, 1.522, 14.2], [3.928, 5.345, 17.389], [3.845, 3.419, 20.806], [1.993, 7.468, 22.756], [3.648, 3.097, 18.2], [7.242, 8.588, 23.046], [0.815, 2.086, 15.306], [9.176, 1.21, 10.02], [6.729, 7.498, 17.965], [4.557, 4.241, 13.807], [3.021, 8.851, 16.309], [0.621, 3.036, 20.619], [8.346, 6.752, 13.881], [6.157, 2.986, 12.594], [3.15, 7.159, 10.996], [2.914, 0.89, 16.749], [0.994, 0.685, 19.693], [6.09, 0.647, 16.175], [2.477, 5.882, 15.938], [2.637, 5.686, 18.944], [2.075, 1.521, 12.822], [6.162, 1.269, 19.957], [3.934, 6.019, 20.851], [4.817, 0.718, 11.98], [9.455, 3.585, 16.268], [8.256, 7.246, 16.357]]}, "structure_after_r2SCAN": {"cell_angstrom": [10.5, 10.5, 30.0], "elements": "O Si O O O O O O O O O O O Si Si Si O O Si Si O O O O Si Si O Si Si O Si O Si O O O O Si O Si Si O O O Si O O O O O Si O O O O O O O Si O Si O Si O O Si Si Si Si O O O Hf O O Hf Hf O O O O O O O O O O O O Hf O O O Hf O Hf O O O O O O Hf O Hf O O Hf Hf Hf O O Hf O O O Hf Hf O O O O Hf O Hf Hf O Hf O Hf O Hf O O Hf Hf O O O Hf O O O Hf O Ac Eu Eu Ac O Ac O O O O O O O Ac O Ac O Ac O", "tags": "01100111000100001100110111110001100100111000001010010110000111100011001111121122222111212221111211212221112211212222112211212122112221122211121211111111111111111111", "positions_angstrom": [[9.02, 7.674, 6.307], [7.139, 0.247, 14.593], [0.521, 7.615, 10.693], [6.569, 7.898, 8.917], [5.704, 0.952, 7.959], [8.388, 9.9, 15.071], [4.787, 6.435, 13.026], [9.204, 5.528, 11.999], [7.184, 9.766, 6.369], [5.627, 4.313, 5.741], [6.888, 3.154, 7.626], [8.499, 2.952, 11.917], [9.786, 10.264, 6.267], [10.114, 6.482, 6.645], [3.222, 9.884, 6.587], [6.782, 3.162, 5.998], [0.52, 3.301, 12.364], [10.234, 10.174, 11.295], [4.653, 4.762, 7.007], [9.652, 3.538, 6.282], [5.592, 6.218, 10.596], [9.88, 4.018, 10.102], [3.261, 10.345, 8.139], [5.685, 2.612, 10.033], [1.018, 6.0, 15.469], [1.989, 7.804, 10.038], [2.112, 9.419, 9.987], [9.962, 8.568, 11.533], [9.175, 4.836, 8.904], [6.327, 1.685, 5.507], [5.993, 0.391, 6.435], [7.3, 10.408, 10.124], [4.621, 7.113, 11.582], [0.166, 2.249, 6.14], [3.303, 5.57, 6.582], [9.853, 8.233, 13.088], [5.41, 5.811, 7.973], [2.508, 6.942, 6.999], [5.118, 8.675, 11.603], [4.943, 2.433, 11.488], [7.652, 8.926, 9.644], [2.224, 7.022, 8.592], [3.272, 8.268, 6.507], [9.987, 6.098, 8.237], [8.67, 9.215, 6.798], [1.891, 0.118, 5.966], [8.469, 8.161, 10.839], [4.352, 3.371, 7.843], [3.608, 9.747, 13.598], [10.084, 5.055, 5.835], [0.534, 0.724, 6.669], [7.801, 4.25, 14.18], [1.067, 7.062, 6.288], [10.501, 5.398, 14.426], [3.607, 3.259, 11.781], [8.748, 9.251, 8.419], [8.274, 3.358, 5.426], [9.363, 3.619, 7.865], [5.638, 2.512, 8.432], [0.483, 5.393, 16.92], [4.892, 9.918, 12.637], [3.761, 2.282, 14.36], [7.461, 3.051, 13.184], [4.597, 10.316, 5.867], [0.81, 0.624, 8.299], [6.348, 6.304, 9.173], [9.79, 4.097, 11.757], [1.398, 1.181, 16.322], [2.168, 0.381, 9.189], [7.698, 5.417, 9.168], [6.293, 9.945, 13.477], [2.218, 1.528, 10.239], [9.641, 8.805, 16.238], [0.974, 7.618, 15.771], [7.143, 8.835, 20.442], [2.129, 0.677, 23.691], [2.46, 2.269, 19.328], [6.336, 2.558, 17.447], [3.878, 7.076, 24.123], [3.878, 9.882, 24.064], [7.377, 9.884, 24.072], [7.38, 1.826, 24.122], [3.879, 4.633, 24.069], [2.31, 8.32, 18.4], [7.336, 3.68, 20.424], [8.924, 1.506, 17.176], [9.118, 4.68, 22.115], [4.809, 7.027, 16.584], [9.127, 7.401, 22.308], [9.128, 0.679, 23.694], [5.627, 9.928, 22.11], [0.75, 10.19, 16.35], [10.143, 8.183, 18.109], [5.385, 9.976, 20.006], [3.569, 0.588, 19.764], [2.129, 5.927, 23.696], [5.435, 5.193, 18.62], [9.222, 3.805, 18.48], [9.117, 9.928, 22.11], [1.079, 2.259, 17.571], [7.376, 4.635, 24.077], [5.627, 4.679, 22.115], [5.63, 0.678, 23.695], [5.663, 9.486, 18.129], [5.77, 3.208, 19.254], [4.948, 4.132, 15.654], [3.878, 1.824, 24.122], [0.379, 3.264, 22.596], [7.23, 0.663, 17.791], [0.951, 6.712, 18.357], [2.126, 4.675, 22.113], [0.273, 5.9, 19.955], [3.88, 8.513, 22.593], [2.129, 2.149, 22.304], [5.629, 7.4, 22.31], [2.126, 9.924, 22.108], [2.107, 9.579, 19.928], [8.973, 5.051, 19.978], [0.376, 9.883, 24.061], [0.379, 7.076, 24.122], [0.369, 8.689, 20.519], [8.148, 9.306, 17.666], [0.379, 8.512, 22.592], [3.92, 8.546, 20.526], [7.378, 3.269, 22.599], [9.005, 8.983, 19.659], [7.38, 7.077, 24.124], [3.879, 3.264, 22.595], [8.76, 0.459, 19.485], [4.619, 2.161, 16.118], [0.38, 1.824, 24.121], [9.127, 5.93, 23.699], [5.631, 2.151, 22.31], [8.163, 6.676, 19.289], [9.974, 1.936, 18.927], [5.63, 5.928, 23.7], [9.129, 2.152, 22.308], [0.377, 4.634, 24.067], [7.65, 1.667, 14.003], [4.091, 5.255, 17.02], [3.94, 3.335, 20.409], [2.128, 7.398, 22.306], [3.781, 3.038, 17.85], [7.378, 8.518, 22.596], [0.906, 1.972, 15.012], [9.194, 1.28, 10.03], [6.817, 7.429, 17.623], [3.874, 4.482, 13.681], [3.177, 8.859, 16.013], [0.698, 3.011, 20.27], [8.079, 6.744, 13.562], [5.958, 3.149, 12.582], [3.099, 7.124, 11.02], [3.022, 0.838, 16.495], [1.075, 0.649, 19.382], [6.112, 0.598, 15.843], [2.624, 5.558, 15.36], [2.715, 5.636, 18.432], [1.985, 1.415, 12.718], [6.247, 1.212, 19.549], [3.832, 5.942, 20.432], [4.735, 0.844, 11.82], [9.54, 3.546, 15.861], [8.373, 7.223, 15.975]]}, "run_times": ["melt and quench of 2 cells with the learned potential PET-MAD, 64 runs (164 atoms): 3,180 to 7,196 s each on 4 vCPUs (AMD EPYC).", "r²SCAN relaxation in VASP, 128 runs (164 atoms): 1,221 to 12,076 s each on 16 vCPUs (AMD EPYC, Intel Xeon).", "HSE06 single point in VASP, 4 runs (164 atoms): 1,514 to 2,201 s each on 16 vCPUs (AMD EPYC)."]}